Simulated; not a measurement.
{"formula": "K2Te", "space_group": "Fm-3m", "property": "point defect", "of": {"defect": "O on Te's site"}, "method": {"name": "r²SCAN+rVV10 supercell at one k-point, searched from several starting structures in PBEsol, corrected for its size, and set against HSE06's band edges", "program": "VASP 6.6.1, with our DFT code for the band edges and the permittivity, and pydefect 0.10.1 for the correction"}, "notes": ["Charges from +4 to −2 were calculated, in a supercell of 48 atoms whose images lie 14.1 Å apart. There, at one mean-value k-point, away from Γ, VASP relaxed 26 defect structures with PBEsol, and then, with r²SCAN+rVV10, the best at each charge that the defect held. A relaxation stops, often at its first step in the second functional, once it is predicted to gain under 4 meV more in the first or 8 meV in the second, and that gain is counted. One that runs out of steps may have up to 50 meV left. The size correction (after Kumagai and Oba) uses a static permittivity of 5.4.", "An electron that might trap itself beside it wasn't sought. Only the nearest neighbours are listed, so longer bonds may be left out.", "The remaining notes are on the crystal's structure and ground state.", "The gap in r²SCAN+rVV10 is typically 20 to 30% too narrow, by our tests.", "With spin–orbit coupling a gap in r²SCAN+rVV10 is usually too narrow, so it needn't be nearer the real one than the gap without."], "caution": "Some of these results are doubtful; see the notes after them.", "structure": {"cell": {"a": 8.12}, "sites": [["K", "8c", 0.25, 0.25, 0.25], ["Te", "4a", 0, 0, 0]], "relaxed_in": "r²SCAN+rVV10", "starting_structure": "a measured one from the Crystallography Open Database"}, "values": {"stable_charges": null, "transition_levels": null, "formation_energy_with_fermi_level_at_valence_band_top_eV": null, "formation_energy_with_fermi_level_in_mid_gap_eV": null}, "ground_state": {"method": "r²SCAN+rVV10", "program": "our DFT code", "energy_above_hull_meV_per_atom": 0, "magnetic_order": "none"}, "notes_on_the_results": {"notes": ["The band edges are HSE06's, by our DFT code, 3.0 eV apart. Aligned by the mean electrostatic potential, HSE06's valence-band top lies 0.28 eV below r²SCAN+rVV10's, and its conduction-band bottom 0.20 eV above r²SCAN+rVV10's, whose gap is 2.52 eV with the supercell's settings. These values leave out spin–orbit coupling, which narrows the ground state's gap by 0.21 eV. Unless it is said below, a deep level stays put while those edges move, so its depth changes by that edge's shift.", "The defect's levels aren't settled, since at a charge of +4 a run didn't finish or didn't settle.", "The study goes on without counting those runs of the defect, so none of the numbers below is settled. That leaves no calculated state at a charge of +4, though one there may be stable. It may lie far lower, so any formation energy below may be far too high, and any charge beyond those that were calculated is a guess. As the Fermi level rises through the gap, the defect's charge goes from +1 to 0. (+1/0) lies 1.17 eV above the valence-band top and 1.82 eV below the conduction-band bottom: its hole traps itself on a single O (one with 4 K neighbours). That comes from the closed shell's own orbital, counted from the band edge, which avoids the self-interaction that spreads such a carrier. This level moves with that edge, so HSE06's shift is no part of its depth.", "At a charge of 0, it has 8 K at 2.79 to 3.63 Å, where Te had 8 K at 3.52 Å, and lies 0.5 Å off the site. At a charge of +1 the defect has the trapped hole. 82% of its orbital is on one O, with 15% in all on two K nearby. The O's 4 bonds to K, of 2.81 Å, change by between −0.15 and +0.02 Å. The O moves 0.43 Å relative to those neighbours.", "Formation energy, not settled: 1.50 eV with the Fermi level in mid-gap (0.32 eV at the valence-band top and 1.50 eV at the conduction-band bottom), under the conditions of growth that favour the defect most, with chemical potentials, counted from the elements at 0 K, of −3.92 eV for O and −3.62 eV for Te, in equilibrium with solid K₆OTe₂ from Alexandria.", "At a charge of +1 the defect can capture an electron from the conduction-band bottom, which frees 1.82 eV. Its luminescence isn't settled, since its levels aren't, so these numbers are only for information. The atoms then move, by 7.5 amu^½ Å in mass-weighted distance, and give 0.69 eV to phonons, so the emission peaks at 1.14 eV. Of that relaxation, 0.20 eV is the correction for the cell's size, mostly for the ions' polarisation beyond it. The motion and its forces are only those within the cell. By the forces that set off that motion, the phonons' mean energy is 11 meV, and so the Huang–Rhys factor is 61. That makes the band 0.21 eV wide at half its height in the cold, and 0.45 eV at 300 K. The two states' parabolas cross 0.47 eV up, which is the classical barrier to capture without light. Any error in HSE06's gap passes into these energies.", "At a charge of +4 at least one starting structure didn't settle, or rearranged the whole cell, and is left out.", "Another form of this crystal is 1 meV per atom lower, so this one may be unstable to a distortion that this supercell can't hold."], "on_the_method": {"known_error": "This sort of defect wasn't checked systematically, but donors' levels deeper than 0.1 eV were 0.4 eV from measured ones on average, and anion vacancies' 0.6 eV; formation energies were 0.5 eV off for Schottky and Frenkel pairs, nearly all in halides, and a like calculation of neutral oxygen vacancies was 0.8 eV off."}}, "run_times": {"this_property": ["Our DFT code, r²SCAN single point, 2 runs (3 atoms): 4 s (4×4×4 k-mesh) and 4 s (7×7×7 k-mesh) on 4 vCPUs (AMD EPYC).", "Our DFT code, r²SCAN single point with band energies, 2 runs (3 atoms, 4×4×4 k-mesh): 3 s (bands at 12 k-points) and 4 s (bands at 33 k-points) on 4 vCPUs (AMD EPYC).", "Our DFT code, HSE06 single point with band energies (3 atoms, 4×4×4 k-mesh, bands at 1 k-point): 10 s on 16 vCPUs (AMD EPYC).", "Our DFT code, r²SCAN single point with band energies (3 atoms, 5×5×5 k-mesh, bands at 4 k-points): 5 s on 4 vCPUs (AMD EPYC).", "Our DFT code, r²SCAN DFPT Γ-point phonons, permittivity and Born charges with their ground state (3 atoms, 5×5×5 k-mesh, further k-points of its own for the field's response): 17 s on 4 vCPUs (AMD EPYC).", "pydefect, finite-size charge corrections, 33 runs: 1 to 3 s each on 4 vCPUs, summing to 66 s.", "Its runs, timed or not, include those on the perfect crystal, and any on an element, but not those behind its hull of competing phases."]}}